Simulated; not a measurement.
{"formula": "CaCuN", "space_group": "P4_2/mmc", "property": "Bader charges", "method": {"name": "r²SCAN, with Bader's analysis of the density", "program": "our DFT code", "known_error": "In our tests on over 100 crystals, our DFT code's and VASP's mean charges of an element differed by 0.01 e in the median, and by about 0.3 e at most, in perchlorates, where our DFT code's match a calculation with all the electrons."}, "notes": ["A Bader charge is not an oxidation state: in a salt it's usually smaller, and in an alloy it also counts how the atoms share the space.", "Our own script averages the atoms' charges, and gives any maximum of the density on a bond between two like atoms of a non-metal or metalloid to those atoms."], "caution": "The crystal's structure or ground state is in some doubt; see the notes after the results.", "values": {"mean_charges_e": {"Ca": 1.44, "Cu": 0.22, "N": -1.66}, "mean_basin_volumes_Å3": {"Ca": 12.8, "Cu": 17.6, "N": 15.0}}, "structure": {"cell": {"a": 3.667, "c": 6.755}, "sites": [["Ca", "2e", 0, 0, 0.25], ["Cu", "2b", 0.5, 0.5, 0], ["N", "2c", 0, 0.5, 0]], "relaxed_in": "r²SCAN", "starting_structure": "a calculated one from the Alexandria database"}, "ground_state": {"method": "r²SCAN", "program": "our DFT code", "energy_above_hull_meV_per_atom": 0, "magnetic_order": "none"}, "notes_on_the_results": {"notes": ["The remaining notes are on the crystal's structure and ground state.", "In r²SCAN, a gap as narrow as this crystal's is often half the real one, or less."]}, "run_times": {"this_property": ["Our DFT code, r²SCAN single point with Bader charges (6 atoms, 392 k-points): 9 s on 4 vCPUs (AMD EPYC)."]}}